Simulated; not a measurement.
{"material": "Zn₀.₆₂₅Cd₀.₃₇₅Te/GaSb on GaSb(110)", "family": "junctions between semiconductors of different families", "design": {"substrate": "GaSb", "face": "110", "first": "Zn0.625Cd0.375Te", "second": "GaSb"}, "junction": "Zn₀.₆₂₅Cd₀.₃₇₅Te/GaSb on GaSb(110)", "substrate": "GaSb", "face": "110", "method": "VASP. Each layer is strained to the substrate's lattice and relaxed in r²SCAN+rVV10. Its band edges are HSE06's, plus the shift that spin–orbit coupling gives the valence edge in r²SCAN. A superlattice of the two, relaxed in r²SCAN, lines them up. An alloy's conduction edge is the centre of its lowest unfolded valley. Its valence edge comes from the centre of its cell's three top levels, split again by the standard three-band formula, with its parents' calculated splitting under this strain and the cell's own strength of spin–orbit coupling.", "check_against_measurements": {"summary": "Against 14 measured junctions between families, the barrier for holes missed by 0.38 eV on average and by up to 0.75. Ten have germanium or its tin alloy as one side, six of them from one laboratory, and all ten steps came out too large in size. Only two join a III–V to a II–VI, and both came out about 0.2 eV too small. The other two, with silicon and copper chloride, came out 0.6 eV too small, and silicon-rich layers were left out of these rules after that was seen. Ten were measured on (001), where the offset depends on the interface's make-up, and all were calculated on (110). Barriers for electrons missed by 0.34 on average, their changes were no better than predicting none, and the gaps weren't scored.", "properties": {"barrier for holes": {"bar": "missed, with values 0.38 eV off on average against a bar of 0.34, though its error in a change is 0.17 where predicting no change has 0.49", "least_change_taken_as_resolved": "0.65 eV"}}, "failed": {"barrier for electrons": "an error in a change of 0.34 eV, against a bar of 0.17 and 0.33 for predicting no change"}}, "limits": "The atoms are at rest and the interfaces abrupt. Each layer is taken as coherent and uniform, whether or not it could be grown so. This method's gaps are mostly too small, by up to about 0.3 eV in cubic III–V compounds, 0.5 in cubic II–VI ones and 0.9 in ZnO, so it can close a narrow gap that is really open. Real interfaces between families mix and dope each other, which is left out. Against the centre of the top levels in cells of 256 atoms, in r²SCAN without spin–orbit coupling, an alloy's valence edge was mostly within 0.04 eV, but up to 0.12 too low in alloys of very unlike anions, whose highest, partly localised level lay up to 0.18 above it. The small cell also mixes the valleys, so the conduction edge can lie 0.3 eV above the cell's lowest level, and is then uncertain by about 0.1.", "definition": "A barrier is the step in energy that a carrier meets in passing from the first layer into the second, as the mean of the superlattice's two interfaces. For electrons it is the second layer's conduction edge less the first's, and for holes the first layer's valence edge less the second's.", "barriers_eV": {"HSE06": {"electrons": -0.388, "holes": -0.664}, "HSE06 with spin–orbit coupling": {"electrons": -0.388, "holes": -0.645}}, "alignment_as_calculated": "of type I, with both carriers in the second layer, though its smaller barrier is near enough to zero for the method's error to change the type", "first_layer": {"material": "Zn0.625Cd0.375Te", "cell": "one special quasirandom structure of 32 atoms", "unstrained_a_by_Vegards_law_A": 6.252, "mean_strain_in_plane_percent": -2.29, "strain_along_growth_axis_percent": 1.96, "mean_tensile_stress_in_plane_GPa": -1.9, "mean_bond_lengths_A": {"Cd–Te": 2.784, "Zn–Te": 2.63}, "band_gap_eV": {"HSE06": 1.867, "HSE06 with spin–orbit coupling": 1.626}, "HSE06_valleys_above_conduction_edge_eV": {"Γ": [0.0], "L": [0.81, 0.81, 0.45, 0.45], "X": [1.13, 1.13, 0.66], "Δ": [1.12, 1.12, 0.74]}, "splitting_of_top_two_valence_bands_from_its_parents_under_this_strain_eV": 0.15, "small_cells_own_highest_level_above_the_valence_edge_eV": 0.008, "structure_before_relaxing": {"cell_A": [[8.639, 0.0, 0.0], [0.0, 12.218, 0.0], [0.0, 0.0, 8.965]], "symbols": ["Zn", "Te", "Zn", "Te", "Zn", "Te", "Zn", "Te", "Zn", "Te", "Zn", "Te", "Cd", "Te", "Cd", "Te", "Zn", "Te", "Zn", "Te", "Cd", "Te", "Zn", "Te", "Cd", "Te", "Zn", "Te", "Cd", "Te", "Cd", "Te"], "positions_A": [[0.0, 0.0, 1.121], [0.0, 1.527, 3.362], [2.16, 3.054, 3.362], [2.16, 4.582, 1.121], [0.0, 0.0, 5.603], [0.0, 1.527, 7.845], [2.16, 3.054, 7.845], [2.16, 4.582, 5.603], [0.0, 6.109, 1.121], [0.0, 7.636, 3.362], [2.16, 9.164, 3.362], [2.16, 10.691, 1.121], [0.0, 6.109, 5.603], [0.0, 7.636, 7.845], [2.16, 9.164, 7.845], [2.16, 10.691, 5.603], [4.32, 0.0, 1.121], [4.32, 1.527, 3.362], [6.48, 3.054, 3.362], [6.48, 4.582, 1.121], [4.32, 0.0, 5.603], [4.32, 1.527, 7.845], [6.48, 3.054, 7.845], [6.48, 4.582, 5.603], [4.32, 6.109, 1.121], [4.32, 7.636, 3.362], [6.48, 9.164, 3.362], [6.48, 10.691, 1.121], [4.32, 6.109, 5.603], [4.32, 7.636, 7.845], [6.48, 9.164, 7.845], [6.48, 10.691, 5.603]]}, "structure_after_relaxing": {"cell_A": [[8.639, 0.0, 0.0], [0.0, 12.218, 0.0], [0.0, 0.0, 9.015]], "symbols": ["Zn", "Te", "Zn", "Te", "Zn", "Te", "Zn", "Te", "Zn", "Te", "Zn", "Te", "Cd", "Te", "Cd", "Te", "Zn", "Te", "Zn", "Te", "Cd", "Te", "Zn", "Te", "Cd", "Te", "Zn", "Te", "Cd", "Te", "Cd", "Te"], "positions_A": [[0.0, 0.078, 1.162], [-0.0, 1.501, 3.382], [2.114, 3.029, 3.354], [2.057, 4.458, 1.141], [-0.0, 0.067, 5.598], [-0.0, 1.434, 7.887], [2.114, 3.003, 7.932], [2.155, 4.341, 5.637], [0.0, 6.059, 1.169], [0.0, 7.672, 3.253], [2.115, 9.234, 3.331], [2.16, 10.816, 1.23], [0.0, 6.103, 5.58], [0.0, 7.487, 8.002], [2.113, 9.277, 7.922], [2.058, 10.693, 5.521], [4.32, 0.083, 1.175], [4.32, 1.627, 3.278], [6.525, 3.029, 3.354], [6.582, 4.458, 1.141], [4.32, 0.1, 5.617], [4.32, 1.561, 8.013], [6.525, 3.003, 7.932], [6.485, 4.341, 5.637], [4.32, 6.078, 1.174], [4.32, 7.805, 3.369], [6.524, 9.234, 3.331], [6.479, 10.816, 1.23], [4.32, 6.082, 5.567], [4.32, 7.613, 7.878], [6.527, 9.277, 7.922], [6.581, 10.693, 5.521]]}}, "second_layer": {"material": "GaSb", "cell": "four atoms", "unstrained_a_by_Vegards_law_A": 6.109, "mean_strain_in_plane_percent": 0.0, "strain_along_growth_axis_percent": 0.0, "mean_tensile_stress_in_plane_GPa": -0.1, "mean_bond_lengths_A": {"Ga–Sb": 2.645}, "band_gap_eV": {"HSE06": 0.815, "HSE06 with spin–orbit coupling": 0.593}, "HSE06_valleys_above_conduction_edge_eV": {"Γ": [-0.0], "L": [0.19, 0.19, 0.19, 0.19], "Δ": [0.55, 0.55, 0.55], "X": [0.6, 0.6, 0.6]}, "r2SCAN_splitting_of_top_two_valence_bands_eV": 0.0, "structure_before_relaxing": {"cell_A": [[4.32, 0.0, 0.0], [0.0, 6.109, 0.0], [0.0, 0.0, 4.32]], "symbols": ["Ga", "Sb", "Ga", "Sb"], "positions_A": [[0.0, 0.0, 1.08], [0.0, 1.527, 3.24], [2.16, 3.054, 3.24], [2.16, 4.582, 1.08]]}, "structure_after_relaxing": {"cell_A": [[4.32, 0.0, 0.0], [0.0, 6.109, 0.0], [0.0, 0.0, 4.32]], "symbols": ["Ga", "Sb", "Ga", "Sb"], "positions_A": [[0.0, 0.0, 1.08], [0.0, 1.527, 3.24], [2.16, 3.054, 3.24], [2.16, 4.582, 1.08]]}}, "superlattice_before_relaxing": {"cell_A": [[8.639, 0.0, 0.0], [0.0, 12.218, 0.0], [0.0, 0.0, 35.309]], "symbols": ["Zn", "Te", "Zn", "Te", "Zn", "Te", "Zn", "Te", "Zn", "Te", "Zn", "Te", "Cd", "Te", "Cd", "Te", "Zn", "Te", "Zn", "Te", "Cd", "Te", "Zn", "Te", "Cd", "Te", "Zn", "Te", "Cd", "Te", "Cd", "Te", "Zn", "Te", "Zn", "Te", "Zn", "Te", "Zn", "Te", "Zn", "Te", "Zn", "Te", "Cd", "Te", "Cd", "Te", "Zn", "Te", "Zn", "Te", "Cd", "Te", "Zn", "Te", "Cd", "Te", "Zn", "Te", "Cd", "Te", "Cd", "Te", "Ga", "Sb", "Ga", "Sb", "Ga", "Sb", "Ga", "Sb", "Ga", "Sb", "Ga", "Sb", "Ga", "Sb", "Ga", "Sb", "Ga", "Sb", "Ga", "Sb", "Ga", "Sb", "Ga", "Sb", "Ga", "Sb", "Ga", "Sb", "Ga", "Sb", "Ga", "Sb", "Ga", "Sb", "Ga", "Sb", "Ga", "Sb", "Ga", "Sb", "Ga", "Sb", "Ga", "Sb", "Ga", "Sb", "Ga", "Sb", "Ga", "Sb", "Ga", "Sb", "Ga", "Sb", "Ga", "Sb", "Ga", "Sb", "Ga", "Sb", "Ga", "Sb", "Ga", "Sb"], "positions_A": [[0.0, 0.078, 1.162], [8.639, 1.501, 3.382], [2.114, 3.029, 3.354], [2.057, 4.458, 1.141], [8.639, 0.067, 5.598], [-0.0, 1.434, 7.887], [2.114, 3.003, 7.932], [2.155, 4.341, 5.637], [0.0, 6.059, 1.169], [-0.0, 7.672, 3.253], [2.115, 9.234, 3.331], [2.16, 10.816, 1.23], [0.0, 6.103, 5.58], [0.0, 7.487, 8.002], [2.113, 9.277, 7.922], [2.058, 10.693, 5.521], [4.32, 0.083, 1.175], [4.32, 1.627, 3.278], [6.525, 3.029, 3.354], [6.582, 4.458, 1.141], [4.32, 0.1, 5.617], [4.32, 1.561, 8.013], [6.525, 3.003, 7.932], [6.485, 4.341, 5.637], [4.32, 6.078, 1.174], [4.32, 7.805, 3.369], [6.524, 9.234, 3.331], [6.479, 10.816, 1.23], [4.32, 6.082, 5.567], [4.32, 7.613, 7.878], [6.527, 9.277, 7.922], [6.581, 10.693, 5.521], [0.0, 0.078, 10.177], [8.639, 1.501, 12.397], [2.114, 3.029, 12.369], [2.057, 4.458, 10.156], [8.639, 0.067, 14.613], [-0.0, 1.434, 16.902], [2.114, 3.003, 16.947], [2.155, 4.341, 14.652], [0.0, 6.059, 10.184], [-0.0, 7.672, 12.268], [2.115, 9.234, 12.346], [2.16, 10.816, 10.245], [0.0, 6.103, 14.595], [0.0, 7.487, 17.017], [2.113, 9.277, 16.937], [2.058, 10.693, 14.536], [4.32, 0.083, 10.19], [4.32, 1.627, 12.293], [6.525, 3.029, 12.369], [6.582, 4.458, 10.156], [4.32, 0.1, 14.632], [4.32, 1.561, 17.028], [6.525, 3.003, 16.947], [6.485, 4.341, 14.652], [4.32, 6.078, 10.19], [4.32, 7.805, 12.385], [6.524, 9.234, 12.346], [6.479, 10.816, 10.245], [4.32, 6.082, 14.582], [4.32, 7.613, 16.893], [6.527, 9.277, 16.937], [6.581, 10.693, 14.536], [0.0, -0.0, 19.11], [0.0, 1.527, 21.27], [2.16, 3.054, 21.27], [2.16, 4.582, 19.11], [0.0, -0.0, 23.43], [0.0, 1.527, 25.59], [2.16, 3.054, 25.59], [2.16, 4.582, 23.43], [0.0, -0.0, 27.749], [0.0, 1.527, 29.909], [2.16, 3.054, 29.909], [2.16, 4.582, 27.749], [0.0, -0.0, 32.069], [0.0, 1.527, 34.229], [2.16, 3.054, 34.229], [2.16, 4.582, 32.069], [0.0, 6.109, 19.11], [0.0, 7.636, 21.27], [2.16, 9.164, 21.27], [2.16, 10.691, 19.11], [0.0, 6.109, 23.43], [0.0, 7.636, 25.59], [2.16, 9.164, 25.59], [2.16, 10.691, 23.43], [0.0, 6.109, 27.749], [0.0, 7.636, 29.909], [2.16, 9.164, 29.909], [2.16, 10.691, 27.749], [0.0, 6.109, 32.069], [0.0, 7.636, 34.229], [2.16, 9.164, 34.229], [2.16, 10.691, 32.069], [4.32, -0.0, 19.11], [4.32, 1.527, 21.27], [6.48, 3.054, 21.27], [6.48, 4.582, 19.11], [4.32, -0.0, 23.43], [4.32, 1.527, 25.59], [6.48, 3.054, 25.59], [6.48, 4.582, 23.43], [4.32, -0.0, 27.749], [4.32, 1.527, 29.909], [6.48, 3.054, 29.909], [6.48, 4.582, 27.749], [4.32, -0.0, 32.069], [4.32, 1.527, 34.229], [6.48, 3.054, 34.229], [6.48, 4.582, 32.069], [4.32, 6.109, 19.11], [4.32, 7.636, 21.27], [6.48, 9.164, 21.27], [6.48, 10.691, 19.11], [4.32, 6.109, 23.43], [4.32, 7.636, 25.59], [6.48, 9.164, 25.59], [6.48, 10.691, 23.43], [4.32, 6.109, 27.749], [4.32, 7.636, 29.909], [6.48, 9.164, 29.909], [6.48, 10.691, 27.749], [4.32, 6.109, 32.069], [4.32, 7.636, 34.229], [6.48, 9.164, 34.229], [6.48, 10.691, 32.069]]}, "superlattice_after_relaxing": {"cell_A": [[8.639, 0.0, 0.0], [0.0, 12.218, 0.0], [0.0, 0.0, 35.309]], "symbols": ["Zn", "Te", "Zn", "Te", "Zn", "Te", "Zn", "Te", "Zn", "Te", "Zn", "Te", "Cd", "Te", "Cd", "Te", "Zn", "Te", "Zn", "Te", "Cd", "Te", "Zn", "Te", "Cd", "Te", "Zn", "Te", "Cd", "Te", "Cd", "Te", "Zn", "Te", "Zn", "Te", "Zn", "Te", "Zn", "Te", "Zn", "Te", "Zn", "Te", "Cd", "Te", "Cd", "Te", "Zn", "Te", "Zn", "Te", "Cd", "Te", "Zn", "Te", "Cd", "Te", "Zn", "Te", "Cd", "Te", "Cd", "Te", "Ga", "Sb", "Ga", "Sb", "Ga", "Sb", "Ga", "Sb", "Ga", "Sb", "Ga", "Sb", "Ga", "Sb", "Ga", "Sb", "Ga", "Sb", "Ga", "Sb", "Ga", "Sb", "Ga", "Sb", "Ga", "Sb", "Ga", "Sb", "Ga", "Sb", "Ga", "Sb", "Ga", "Sb", "Ga", "Sb", "Ga", "Sb", "Ga", "Sb", "Ga", "Sb", "Ga", "Sb", "Ga", "Sb", "Ga", "Sb", "Ga", "Sb", "Ga", "Sb", "Ga", "Sb", "Ga", "Sb", "Ga", "Sb", "Ga", "Sb", "Ga", "Sb", "Ga", "Sb"], "positions_A": [[0.0, -0.012, 1.083], [8.639, 1.369, 3.345], [2.115, 2.905, 3.323], [2.063, 4.475, 1.187], [8.639, -0.013, 5.592], [-0.0, 1.347, 7.877], [2.117, 2.909, 7.905], [2.154, 4.224, 5.601], [0.0, 6.115, 1.059], [-0.0, 7.59, 3.257], [2.116, 9.146, 3.295], [2.16, 10.663, 1.123], [-0.0, 5.989, 5.555], [0.0, 7.391, 7.963], [2.118, 9.177, 7.868], [2.058, 10.618, 5.477], [4.32, -0.013, 1.048], [4.32, 1.492, 3.205], [6.524, 2.905, 3.323], [6.577, 4.475, 1.187], [4.32, 0.022, 5.583], [4.32, 1.468, 7.985], [6.522, 2.909, 7.905], [6.485, 4.224, 5.601], [4.32, 6.136, 1.098], [4.32, 7.725, 3.401], [6.524, 9.146, 3.295], [6.48, 10.663, 1.123], [4.32, 5.965, 5.564], [4.32, 7.506, 7.87], [6.522, 9.177, 7.868], [6.581, 10.618, 5.477], [0.0, -0.028, 10.151], [8.639, 1.391, 12.377], [2.117, 2.921, 12.324], [2.058, 4.365, 10.125], [8.639, -0.04, 14.605], [-0.0, 1.422, 16.864], [2.122, 3.018, 16.958], [2.157, 4.242, 14.596], [0.0, 5.967, 10.148], [0.0, 7.582, 12.234], [2.115, 9.147, 12.315], [2.161, 10.71, 10.201], [0.0, 5.992, 14.546], [-0.0, 7.442, 16.947], [2.145, 9.228, 16.96], [2.061, 10.585, 14.513], [4.32, -0.02, 10.151], [4.32, 1.514, 12.263], [6.523, 2.921, 12.324], [6.581, 4.365, 10.125], [4.32, -0.008, 14.611], [4.32, 1.52, 16.99], [6.517, 3.018, 16.958], [6.483, 4.242, 14.595], [4.32, 5.99, 10.196], [4.32, 7.713, 12.399], [6.524, 9.147, 12.315], [6.478, 10.71, 10.201], [4.32, 5.979, 14.593], [4.32, 7.474, 16.956], [6.495, 9.228, 16.96], [6.579, 10.585, 14.513], [-0.0, 0.082, 19.217], [-0.0, 1.664, 21.318], [2.159, 3.177, 21.308], [2.15, 4.564, 19.071], [-0.0, 0.081, 23.443], [0.0, 1.618, 25.602], [2.158, 3.15, 25.615], [2.159, 4.699, 23.466], [0.0, 0.103, 27.772], [0.0, 1.641, 29.925], [2.163, 3.159, 29.952], [2.161, 4.675, 27.78], [-0.0, 0.119, 32.079], [0.0, 1.537, 34.295], [2.146, 3.052, 34.212], [2.159, 4.682, 32.122], [-0.0, 6.064, 19.223], [-0.0, 7.734, 21.276], [2.164, 9.26, 21.301], [2.162, 10.822, 19.183], [-0.0, 6.225, 23.454], [-0.0, 7.739, 25.622], [2.158, 9.264, 25.638], [2.161, 10.771, 23.471], [0.0, 6.2, 27.771], [0.0, 7.726, 29.932], [2.161, 9.253, 29.944], [2.159, 10.793, 27.792], [0.0, 6.212, 32.098], [0.0, 7.673, 34.287], [2.138, 9.205, 34.171], [2.153, 10.811, 32.084], [4.32, 0.087, 19.256], [4.32, 1.666, 21.349], [6.48, 3.177, 21.308], [6.489, 4.564, 19.071], [4.32, 0.082, 23.466], [4.32, 1.622, 25.616], [6.481, 3.15, 25.615], [6.481, 4.699, 23.466], [4.32, 0.101, 27.778], [4.32, 1.629, 29.934], [6.476, 3.159, 29.952], [6.479, 4.675, 27.78], [4.32, 0.115, 32.095], [4.32, 1.565, 34.293], [6.493, 3.053, 34.211], [6.48, 4.682, 32.122], [4.32, 6.053, 19.2], [4.32, 7.718, 21.263], [6.475, 9.26, 21.301], [6.477, 10.822, 19.183], [4.32, 6.222, 23.448], [4.32, 7.742, 25.608], [6.481, 9.264, 25.638], [6.479, 10.771, 23.471], [4.32, 6.201, 27.751], [4.32, 7.722, 29.907], [6.478, 9.253, 29.944], [6.48, 10.793, 27.792], [4.32, 6.211, 32.07], [4.32, 7.748, 34.194], [6.501, 9.205, 34.171], [6.487, 10.811, 32.084]]}, "run_times": ["r²SCAN+rVV10 relaxation of a strained layer in VASP, 2 runs (4 to 32 atoms): 118 to 2,827 s each on 16 vCPUs (AMD EPYC).", "r²SCAN and HSE06 levels of a strained layer in VASP, 2 runs (4 to 32 atoms): 167 to 3,061 s each on 16 vCPUs (AMD EPYC, Intel Xeon).", "r²SCAN levels of a strained layer, without and with spin–orbit coupling, in VASP, 2 runs (4 to 32 atoms): 142 to 1,374 s each on 16 vCPUs (AMD EPYC).", "r²SCAN relaxation of the superlattice in VASP (128 atoms): 3,369 s on 60 vCPUs (Intel Xeon)."]}